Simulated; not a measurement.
{"formula": "Cr2TiTe4", "space_group": "Cm", "property": "plasma frequency and Fermi velocity", "method": {"name": "r²SCAN", "program": "The DFT code and BoltzTraP2 26.3.1", "known_error": "In our tests on 28 metals, its plasma frequencies missed the measured ones by 13% in the median and were mostly too high, most of all in the magnets Fe and FeSn, at 1.7 and 2.6 times the measured."}, "notes": ["BoltzTraP2 interpolated the bands from 2576 irreducible k-points. The sums over the Fermi surface are at 300 K, without spin–orbit coupling. The plasma frequency is Drude's, unscreened. All electrons are taken to have one mean free path λ, which isn't calculated. Correlations that make electrons heavier are left out.", "These are the figures of the magnetic order that is given, and can change much with that order.", "The remaining notes are on the crystal's structure and ground state.", "r²SCAN can give a metal moments that are too large, or that the real one lacks, and can choose the wrong order."], "structure": {"cell": {"a": 14.404, "b": 3.962, "c": 6.954, "beta": 116.76}, "sites": [["Cr", "2a", 0, 0, 0], ["Cr", "2a", 0.2586, 0, 0.2837], ["Ti", "2a", 0.5142, 0, 0.5729], ["Te", "2a", 0.1422, 0, 0.8324], ["Te", "2a", 0.3742, 0, 0.7347], ["Te", "2a", 0.6236, 0, 0.3049], ["Te", "2a", 0.8936, 0, 0.2552]], "relaxed_in": "r²SCAN", "starting_structure": "a calculated one from the Alexandria database"}, "values": {"plasma_frequency_eV": 1.04, "rms_fermi_velocity_1e5_m_per_s": 1.94, "resistivity_times_mean_free_path_1e-16_ohm_m2": 106, "lowest_plasma_frequency_eV": 0.91, "highest_plasma_frequency_eV": 1.19, "resistivity_times_mean_free_path_along_best_axis_1e-16_ohm_m2": 103, "resistivity_times_mean_free_path_along_worst_axis_1e-16_ohm_m2": 112, "spin_polarisation_of_current_percent": 100}, "ground_state": {"method": "r²SCAN", "program": "dft", "energy_above_hull_meV_per_atom": 22, "magnetic_order": "ferromagnetic"}, "notes_on_the_results": {"notes": ["The plasma frequency is 1.19 eV at 21° from [101], 1.01 along b and 0.91 at 21° from [10−1], with a root mean square of 1.04.", "The resistivity times λ is 103 × 10⁻¹⁶ Ω m² along b, 104 at 9° from the normal to the bc plane and 112 at 9° from c, with a harmonic mean of 106.", "The mean plasma frequency is 1.04 eV for the majority spin and 0.00 eV for the minority spin, which add in squares. In these sums the two spins have 0.28 and 0.00 states per eV and atom. With one relaxation time, the current's spin polarisation is 100%, in favour of the majority spin.", "The remaining notes are on the crystal's structure and ground state.", "The crystal lies 22 meV per atom above another structure of this formula, one from the Materials Project in space group C2/m."]}, "run_times": {"this_property": ["r²SCAN single point with band energies, 10 runs (7 atoms, 512 k-points, spin-polarised): from 26 s (bands at 352 k-points) to 1.8 min (bands at 859 k-points) on 16 vCPUs, summing to 10 min.", "BoltzTraP2, band interpolation and Boltzmann transport, 4 runs (7 atoms, 9 bands): from 4 s (352 irreducible k-points) to 36 s (2,576 irreducible k-points) on 4 vCPUs (AMD EPYC), summing to 50 s.", "Together these used 2.8 vCPU-hours."]}}